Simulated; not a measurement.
{"formula": "Sr6ScGa(BO3)6", "space_group": "R-3", "property": "surface energy and band edges", "of": {"face": "(0 2 -2 1)", "terminations": ["O, with O (out of 3 O) at 0.13 Å and Sr at 0.33 Å beneath it as cut", "2 O (out of 3 O), with B at 0.43 Å beneath it as cut"]}, "method": {"name": "r²SCAN on a slab, with HSE06 for the band edges that are marked so", "program": "dft", "known_error": "We haven't tested such a face's values against measurement."}, "notes": ["The cut isn't flat, but goes round some atoms.", "The cut breaks 21.4 Sr–O (2.53 to 2.79 Å), 2.4 Ga–O (1.98 Å) and 1.2 Sc–O (2.13 Å) bonds per nm², for the two new faces together.", "The slab's two sides differ, so its energy and stress are their means, and any pair of numbers is in the order of the terminations.", "The slab is bare and stoichiometric. A learned potential (PET-OMat) chose its cut and starting positions, from which r²SCAN relaxed it, with its middle held. A reconstruction may have been missed.", "The remaining notes are on the crystal's structure and ground state.", "The gap in r²SCAN is typically 20 to 30% too narrow, by our tests."], "caution": "Some of these results are doubtful; see the notes after them.", "values": {"mean_surface_energy_J_per_m2": 1.05, "ionisation_energy_eV": null, "electron_affinity_eV": null, "mean_tensile_surface_stress_averaged_over_directions_N_per_m": 0.6, "outer_atoms_move_out_from_slab_middle_A": [{"O": -0.02}, {"O": -0.02}]}, "structure": {"cell": {"a": 12.069, "c": 9.051}, "sites": [["Sr", "18f", 0.0404, 0.4721, 0.3053], ["Sc", "3a", 0, 0, 0], ["Ga", "3b", 0, 0, 0.5], ["B", "18f", 0.0559, 0.1883, 0.2367], ["O", "18f", 0.0091, 0.264, 0.188], ["O", "18f", 0.0292, 0.8766, 0.1428], ["O", "18f", 0.0463, 0.157, 0.3853]], "relaxed_in": "r²SCAN", "starting_structure": "a calculated one from the Materials Cloud three-dimensional crystals database, as copied in the data set Massive Atomic Diversity", "slab": {"atoms": 160, "thickness_A": 22.6, "surface_cell": {"a": 9.22, "b": 9.22, "gamma": 98.2}}}, "ground_state": {"method": "r²SCAN", "program": "dft", "energy_above_hull_meV_per_atom": 0, "magnetic_order": "none"}, "notes_on_the_results": {"notes": ["Once relaxed, the slab seems to have an electric field inside, which tilts its levels from one face to the other. So its levels are unreliable, and aren't given as values.", "Relaxing moves O atoms by up to 1.2 Å, so the values are of a face that has rearranged, and may no longer end as it was cut.", "The slab has a gap of at most 0.5 eV, because its faces have states of their own or charge passes between them. Moments or a larger reconstruction could widen the gap and lower the energy."]}, "run_times": {"this_property": ["The learned potential PET-OMat, first guess at the structure, which DFT may not use (32 atoms): 11 s on 4 vCPUs (AMD EPYC).", "The learned potential PET-OMat, screening and relaxations of candidate slabs, 5 runs: from 13 s (at most 128 atoms) to 16 min (at most 128 atoms, 12 faces) on 16 vCPUs (AMD EPYC), summing to 38 min.", "r²SCAN single point, 16 runs: from 11 s (32 atoms, 128 k-points) to 7.4 min (160 atoms, 36 k-points, cell with vacuum) on 16 vCPUs (AMD EPYC), summing to 24 min.", "r²SCAN single point, 3 runs (32 atoms): from 14 s (54 k-points) to 19 s (36 k-points) on 4 vCPUs (AMD EPYC), summing to 48 s.", "r²SCAN relaxation in a fixed cell, 8 runs (cell with vacuum): from 25 s (64 atoms, 6 k-points, 6 steps) to 4.2 min (256 atoms, 3 k-points, 8 steps) on 16 vCPUs (AMD EPYC), summing to 16 min.", "r²SCAN single point with band energies, 4 runs (cell with vacuum): from 75 s (96 atoms, 9 k-points, bands at 17 k-points) to 6.1 min (256 atoms, 3 k-points, bands at 11 k-points) on 16 vCPUs (AMD EPYC), summing to 19 min.", "r²SCAN single point with band energies (32 atoms, 3×3×3 k-mesh, bands at 1 k-point): 10 s on 4 vCPUs (AMD EPYC).", "HSE06 single point with band energies (32 atoms, 3×3×3 k-mesh, bands at 2 k-points): 29 s on 16 vCPUs (AMD EPYC).", "HSE06 single point, 4 runs (cell with vacuum): from 72 s (64 atoms, 4 k-points) to 4.5 min (160 atoms, 2 k-points) on 16 vCPUs (AMD EPYC), summing to 12 min.", "Together these used 29 vCPU-hours.", "These runs were for 4 cuts of its faces together."]}}